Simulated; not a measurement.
{"formula": "C16H14N2O4Pb", "space_group": "C2/c", "property": "surface energy and band edges", "of": {"face": "(1 1 0)", "termination": "half a plane of H, with H at 0.49 Å beneath it as cut"}, "method": {"name": "r²SCAN+rVV10 on a slab, with HSE06 for the band edges that are marked so", "program": "dft", "known_error": "In our tests on ten faces, ionisation energies were on average 0.4 eV off in HSE06 and 0.8 in r²SCAN, and up to 1.1 and 1.7 too low (MgO), and seven faces' affinities 0.3 and 0.4 eV off on average, and up to 0.9 and 1.2; the surface energy is untested."}, "notes": ["Layers, chains or molecules can stay where the learned potential left them, with forces under the limit, so the outer atoms' moves are unsure.", "The cut leaves half of one plane on each side, and a face that ends in a whole plane can have very different values.", "The cut breaks no bond between nearest neighbours.", "The slab is bare and stoichiometric. A learned potential (PET-OMat) chose its cut and starting positions, from which r²SCAN+rVV10 relaxed it, with its middle held. A reconstruction may have been missed.", "The remaining notes are on the crystal's structure and ground state.", "The gap in r²SCAN+rVV10 is typically 20 to 30% too narrow, by our tests."], "values": {"surface_energy_J_per_m2": 0.1, "ionisation_energy_eV": 5.03, "electron_affinity_eV": 2.74, "ionisation_energy_hse06_eV": 5.61, "electron_affinity_hse06_eV": 2.37, "gap_at_face_eV": 2.29, "tensile_surface_stress_averaged_over_directions_N_per_m": 0.1, "outer_atoms_move_out_from_slab_middle_A": {"H": {"least": -0.41, "greatest": -0.05}}}, "structure": {"cell": {"a": 10.88, "b": 20.422, "c": 6.92, "beta": 106.18}, "sites": [["N", "8f", 0.068, 0.1575, 0.4486], ["H", "8f", 0.0675, 0.3811, 0.427], ["H", "8f", 0.0841, 0.4105, 0.897], ["H", "8f", 0.0824, 0.5022, 0.4159], ["H", "8f", 0.1539, 0.109, 0.71], ["H", "8f", 0.1779, 0.3194, 0.7371], ["H", "8f", 0.1574, 0.4501, 0.1284], ["H", "8f", 0.2242, 0.2091, 0.9093], ["Pb", "4e", 0, 0.0538, 0.25], ["C", "8f", 0.0361, 0.3356, 0.3476], ["C", "8f", 0.0359, 0.2154, 0.3544], ["C", "8f", 0.0724, 0.2758, 0.4546], ["C", "8f", 0.1317, 0.1568, 0.6415], ["C", "8f", 0.1439, 0.2738, 0.6586], ["C", "8f", 0.1381, 0.4535, 0.9649], ["C", "8f", 0.1715, 0.214, 0.7525], ["C", "8f", 0.2349, 0.0428, 0.083], ["O", "8f", 0.1805, 0.0125, 0.5698], ["O", "8f", 0.1888, 0.0951, 0.1304]], "relaxed_in": "r²SCAN+rVV10", "starting_structure": "a measured one from the Crystallography Open Database", "slab": {"atoms": 222, "thickness_A": 27.9, "surface_cell": {"a": 6.92, "b": 11.57, "gamma": 97.5}}}, "ground_state": {"method": "r²SCAN+rVV10", "program": "dft", "energy_above_hull_meV_per_atom": 151, "magnetic_order": "none"}, "notes_on_the_results": {"notes": ["The values leave out spin–orbit coupling, which takes the crystal's gap from 2.29 to 2.25 eV, and can move both band edges.", "The remaining notes are on the crystal's structure and ground state.", "Its volume ends 7% smaller and its cell's c ends 7% shorter than in the measured structure from which it began. The calculation leaves out thermal and zero-point expansion."]}, "run_times": {"this_property": ["The learned potential PET-OMat, first guess at the structure, which DFT may not use (74 atoms): 34 s on 4 vCPUs (AMD EPYC).", "The learned potential PET-OMat, screening and relaxations of candidate slabs, 6 runs: from 9 s (at most 128 atoms) to 14 min (at most 200 atoms, 5 faces) on 16 vCPUs, summing to 37 min.", "r²SCAN+rVV10 relaxation in a fixed cell, 5 runs (cell with vacuum): from 60 s (222 atoms, 6 k-points, 7 steps) to 2.9 min (148 atoms, 4 k-points, 25 steps) on 16 vCPUs (AMD EPYC), summing to 9.4 min.", "r²SCAN+rVV10 single point, 11 runs: from 8 s (74 atoms, 18 k-points) to 67 s (222 atoms, 6 k-points, cell with vacuum) on 16 vCPUs, summing to 5.0 min.", "r²SCAN+rVV10 single point with band energies, 4 runs: from 6 s (74 atoms, 12 k-points, bands at 1 k-point) to 78 s (222 atoms, 6 k-points, bands at 17 k-points, cell with vacuum) on 16 vCPUs (AMD EPYC), summing to 2.9 min.", "HSE06 single point with band energies (74 atoms, 20 k-points, bands at 1 k-point): 91 s on 32 vCPUs (Intel Xeon).", "HSE06 single point, 2 runs (148 atoms, 4 k-points, cell with vacuum): 72 s to 1.9 min each on 16 vCPUs (AMD EPYC).", "Together these used 16 vCPU-hours.", "These runs were for 3 cuts of its faces together."]}}